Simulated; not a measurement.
{"property": "XPS core-level shifts at a defect", "host": "monoclinic HfO₂", "formula": "HfO2", "space_group": "P2_1/c", "defect": "C on a site of O next to La on a site of Hf", "symbol": "C_O–La_Hf(-1)", "charge": -1, "series": ["Core-level shifts of C in monoclinic HfO₂", "Core-level shifts of the host's atoms around a guest on a site of O next to La on a site of Hf in monoclinic HfO₂"], "method": "Every value is calculated by DFT, and not measured, in the plane-wave PAW program VASP 6.6.1. The cell has 144 sites, on a lattice from r²SCAN in our DFT code, with one mean-value k-point, a cutoff of 410 eV and the PAW files C, Hf_sv_GW, La and O. The start is the lowest state of this charge in an earlier search of many sites, shapes and spins, in r²SCAN and HSE06. Its relaxation is in the meta-GGA r²SCAN, as a closed shell. That state's bonds, charges and core levels are used to choose at most three atoms, within 5.5 Å of the defect. On that structure, r²SCAN, the screened hybrid HSE06 and the GGA PBEsol give each one's binding energy as the difference of two total energies (ΔSCF), without and with a whole core hole. Its electron leaves the cell, the valence electrons relax, and the atoms and the other core electrons are held. The hole has no spin, and there is no spin–orbit coupling. Such an energy holds a constant of the PAW file, so only its shift is given, from a reference in the same supercell. Our own code aligns each cell with the perfect one by its far atoms' core levels, and takes out the potential of a charged defect's images, as Kumagai and Oba's point charges (Phys. Rev. B 89, 195205) in the crystal's calculated static permittivity. Bader charges are from critic2, with the smooth valence density summed in the whole density's basins, so they can differ from all-electron ones. The warm-ups start from neutral atoms' density, which in a charged cell draws a harmless warning from VASP's mixer (BRMIX).", "definitions": "A positive shift is to a higher binding energy. It's that between two peaks of one sample, with one Fermi level, in the limit of few defects. A defect that moves the Fermi level also moves all the peaks together, which isn't counted. A charged defect's own potential is counted, with no screening by free carriers or by a nearby defect of the other sign. The initial-state part is from the Kohn–Sham core level in the ground state, and the screening part is the rest, which is negative where the electrons screen the hole better than at the reference. The final state is the one that an SCF with a closed shell reached, and there are no satellites, widths or intensities. Few atoms lie beside a dilute defect, so a shift doesn't show that its peak could be seen. A small v is a vacancy.", "lab_check": "This method missed its lab check, whose mark was a mean miss of 25%. On 36 shifts of a host's atom with one or two known bonds changed, r²SCAN's mean miss was 0.63 eV, or 56% of the measured shifts' mean size (59% in HSE06 and 52% in PBEsol). Of the 34 that were measured at 0.3 eV or more, it gave 33 the right sign and 1 almost no shift, but it gave the smaller shift of Si–H in silicon the wrong sign. All are lines of O, C, Si, Ge or As, so no metal's line was checked, and none was measured at a lone defect in a bulk crystal. They are of the same bond at a surface, at an interface or in a film, where its strain, screening and charge differ. Our shift was too large in 13 of the 14 where our defect was charged (mostly O–H), and too small in 15 of the 22 where it was neutral. On 6 shifts between two forms of a guest, mostly in heavily doped or implanted samples, r²SCAN's mean miss was 2.55 eV (89%), with every sign right. Most of that miss is from two shifts in SiO₂ between forms of opposite charge, which it made about 2.5 times too large.", "known_error": "In our tests in r²SCAN, a cell about twice as large moved 35 shifts at 16 charged defects by a mean 0.02 eV (1.5% of their mean size) and at most 0.08, and 12 shifts at 6 neutral ones by a mean 0.04 eV (6%) and at most 0.15, at a deep defect in silicon. A cutoff of 600 eV with harder PAW files for the light elements moved 20 shifts by a mean 0.01 eV (0.7%). Like atoms' core levels in the perfect cells differ by up to 0.04 eV, and mostly by under 0.01, so a shift of under 0.1 eV means little. Searching 61 defects again, with three times the random moves, found a lower state at 7 of their 183 stable charges (4%).", "notes": ["La's own line isn't given, as charge that falls into its 4f shell splits that line.", "In our tests on a few gas molecules, this PAW file for Hf, with its frozen core, made Hf 4f shifts from the HfO₂ molecule's line about 0.3 eV (19%) larger than all-electron ΔSCF's in PySCF."], "lines": [{"line": "C 1s", "atom": "C2", "which": "the defect's own C", "neighbours_in_r²SCAN": "1 O at 1.58 Å, 3 Hf at 2.09 to 2.34 Å and 1 La at 2.45 Å", "Bader_charge_in_r²SCAN_e": -1.04, "against": "the line of C_i(+4) in the same crystal", "shift_eV": {"r²SCAN": -9.68, "HSE06": -9.76, "PBEsol": -9.06}, "agreement_between_methods": "The three methods agree on the sign. They span 0.70 eV, or 7% of their mean size.", "parts_in_r²SCAN_eV": {"initial_state": -8.49, "screening": -1.19}, "alignment_and_images_included_in_r²SCAN_eV": -0.87, "reference_sites_in_r²SCAN": [{"neighbours": "4 O at 1.39 to 1.43 Å and 4 Hf at 2.61 to 2.81 Å", "Bader_charge_e": 2.1}]}, {"line": "Hf 4f", "atom": "Hf4", "which": "the Hf whose bonds the defect changes most, or one of several such, which is on or near a site of its own, 2.1 Å from the nearest part of the defect", "neighbours_in_r²SCAN": "6 O at 2.02 to 2.38 Å and 1 C at 2.09 Å", "Bader_charge_in_r²SCAN_e": 2.47, "against": "the line of Hf in the perfect crystal", "shift_eV": {"r²SCAN": -1.18, "HSE06": -1.2, "PBEsol": -1.09}, "agreement_between_methods": "The three methods agree on the sign. They span 0.11 eV, or 10% of their mean size.", "parts_in_r²SCAN_eV": {"initial_state": -0.94, "screening": -0.24}, "alignment_and_images_included_in_r²SCAN_eV": -0.09, "reference_sites_in_r²SCAN": [{"neighbours": "7 O at 2.04 to 2.25 Å", "Bader_charge_e": 2.65}]}, {"line": "O 1s", "atom": "O7", "which": "the O whose bonds the defect changes most, or one of several such, which is on or near a site of its own, 2.3 Å from the nearest part of the defect", "neighbours_in_r²SCAN": "2 Hf at 1.98 to 2.08 Å and 1 La at 2.30 Å", "Bader_charge_in_r²SCAN_e": -1.28, "against": "the line of O on the same kind of site in the perfect crystal", "shift_eV": {"r²SCAN": -0.72, "HSE06": -0.74, "PBEsol": -0.68}, "shift_from_the_mean_line_of_all_its_sites_eV": {"r²SCAN": -0.96, "HSE06": -1.0, "PBEsol": -0.92}, "agreement_between_methods": "The three methods agree on the sign. They span 0.06 eV, or 8% of their mean size.", "parts_in_r²SCAN_eV": {"initial_state": -0.67, "screening": -0.05}, "alignment_and_images_included_in_r²SCAN_eV": -0.09, "reference_sites_in_r²SCAN": [{"share": 0.5, "neighbours": "4 Hf at 2.14 to 2.25 Å", "Bader_charge_e": -1.35, "shift_from_the_mean_eV": 0.24}, {"is_this_atom's": true, "share": 0.5, "neighbours": "3 Hf at 2.04 to 2.14 Å", "Bader_charge_e": -1.29, "shift_from_the_mean_eV": -0.24}]}], "structure_in_r²SCAN": {"shape": "One La lies on a 7-fold site of Hf, with 6 O at 2.25 to 2.47 Å and 1 C at 2.45 Å. One C lies 0.74 Å from a 4-fold site of O, with 1 O at 1.58 Å, 3 Hf at 2.09 to 2.34 Å and 1 La at 2.45 Å. Those two atoms are 2.45 Å apart. The site of O that holds C is of kind 1 of 2, which has 4 Hf at 2.14 to 2.25 Å in the perfect crystal.", "largest_force_eV_per_Å": 0.03, "triplet_above_the_closed_shell_at_this_structure_and_k_point_eV": 2.44, "nearest_and_most_shifted_atoms": {"columns": "atom, x, y and z (Å from the defect's middle), Bader charge (e), and initial-state shift (eV; C 1s, Hf 4f and O 1s) from its own site in the perfect crystal, or for one of the defect's own atoms from its reference", "rows": ["La1 0.638 0.727 0.755 +2.08 –", "C2 -0.637 -0.727 -0.754 -1.04 -8.49", "O3 -1.999 -1.160 -1.426 -1.17 +1.15", "Hf4 -1.660 -1.809 0.707 +2.47 -0.94", "Hf5 -1.085 0.667 -2.288 +2.50 -0.84", "O6 2.590 -0.251 1.305 -1.29 -0.50", "O7 1.879 2.570 0.158 -1.28 -0.67", "Hf8 0.997 -2.109 -1.691 +2.58 -0.30", "O9 -0.548 -0.785 2.254 -1.34 -0.29", "O10 -1.015 2.073 1.970 -1.35 -0.48", "O11 -0.513 2.147 -0.890 -1.34 -0.50", "O12 1.452 1.557 2.932 -1.28 -0.50", "O13 -0.487 -3.377 -0.653 -1.34 -0.41", "O14 0.501 -0.618 -3.202 -1.35 -0.32", "O15 -2.807 -0.228 1.277 -1.29 -0.27", "O16 1.798 -2.736 0.214 -1.31 -0.16"]}, "references": {"C_i(+4)": "One C lies between the sites, with 4 O at 1.39 to 1.43 Å and 4 Hf at 2.61 to 2.81 Å. Of the host's other atoms, these have drawn apart: Hf–O from 2.14 to 2.90 Å, O–Hf from 2.16 to 2.97 Å and Hf–O from 2.14 to 2.81 Å."}, "primitive_cell_Å": ["5.1136 0.0000 -0.0068", "0.0000 5.1816 0.0000", "-0.8647 0.0000 5.2237"], "supercell_matrix": [[-1, 2, -1], [1, 2, 1], [2, -1, -1]], "nearest_image_Å": 12.4}, "run_times": ["r²SCAN relaxation in VASP, with core levels and a triplet's single point, 2 runs (144 to 145 atoms): 564 to 1,299 s each on 16 vCPUs (AMD EPYC).", "r²SCAN relaxation of the perfect cell in VASP, with core levels and Bader charges (144 atoms): 341 s on 16 vCPUs (AMD EPYC).", "r²SCAN single point in VASP, and its Bader charges in critic2, 3 runs (144 to 145 atoms): 246 to 348 s each on 16 vCPUs (AMD EPYC).", "r²SCAN single points without a core hole and with each, in VASP, from a semilocal warm-up, 4 runs (144 to 145 atoms): 415 to 1,186 s each on 16 vCPUs (AMD EPYC).", "HSE06 single point without a core hole, in VASP, from a semilocal warm-up, 3 runs (144 to 145 atoms): 1,096 to 2,085 s each on 16 vCPUs (AMD EPYC, Intel Xeon).", "HSE06 single point with a core hole, in VASP, from a semilocal warm-up, 7 runs (144 to 145 atoms): 1,254 to 3,054 s each on 16 vCPUs (AMD EPYC, Intel Xeon).", "PBEsol single points without a core hole and with each, in VASP, from a semilocal warm-up, 4 runs (144 to 145 atoms): 272 to 961 s each on 16 vCPUs (AMD EPYC).", "PBEsol single point without a core hole, in VASP, from a semilocal warm-up (144 atoms): 222 s on 16 vCPUs (AMD EPYC)."]}